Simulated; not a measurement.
{"formula": "Rb3CeTh2Se6", "space_group": "C2/m", "property": "relaxed structure and formation energy", "method": {"name": "r²SCAN+rVV10", "program": "our DFT code", "known_error": "On compounds with a large volume per atom in our tests, it missed measured formation enthalpies by 0.06 eV per atom and volumes by 1.7% on average. Its competing phases and elements may have used any of our builds. Put on one zero, their energies agreed within 0.13 meV per atom in nine of ten, but about one magnetic run in fifty ended in another state."}, "notes": ["A learned potential took the relaxation's first steps, and DFT finished it. No distortion of lower symmetry was looked for, except any that an order of spins or orbitals brings, so the crystal may be unstable against one.", "The values with spin–orbit coupling rest on a further run, with no atom moved and the spins started along c. All the others leave it out. In our tests on ThN and ThTe, the coupling raised the formation energy by 0.01 eV per atom in our DFT code, but by 0.06 and 0.03 in VASP.", "The hull is built from a list of measured and predicted phases of these elements, in the same method. Most of those were relaxed by a learned potential and then loosely by DFT, which in a few left the potential's cell as it was.", "In our tests the cohesive energies of Th to Cm missed by up to 1 eV per atom.", "The states at the Fermi level are averaged over about 0.1 eV.", "A label such as Rb1 counts that element's sites, in the structure's order.", "The formation energy is relative to bcc Rb, fcc Ce, fcc Th and trigonal Se.", "Our list of phases has no other structure of this formula, so none was compared.", "r²SCAN leaves the 4f electron of trivalent Ce at the Fermi level, which can make an insulator a metal. A partly filled 4f shell has several states in r²SCAN, and a calculation can end in one that is up to 0.1 eV per atom above the lowest.", "Thorium has no stable isotope, so this crystal is radioactive.", "r²SCAN+rVV10 can give a metal moments that are too large, or that the real one lacks, and can choose the wrong order.", "The moment on Ce is the spin alone, without the orbital moment, which opposes the spin and is usually larger."], "caution": "Some of these results are doubtful; see the notes after them.", "structure": {"cell": {"a": 7.437, "b": 12.881, "c": 8.362, "beta": 107.26}, "sites": [["Rb", "2a", 0, 0, 0], ["Rb", "4g", 0, 0.3356, 0], ["Ce", "2d", 0, 0.5, 0.5], ["Th", "4h", 0, 0.167, 0.5], ["Se", "4i", 0.2286, 0, 0.7074], ["Se", "8j", 0.2399, 0.3299, 0.7086]], "relaxed_in": "r²SCAN+rVV10", "before_relaxation": {"source": "a calculated one from the Alexandria database", "space_group": "C2/m", "cell": {"a": 7.479, "b": 12.954, "c": 8.492, "beta": 107.07}, "sites": [["Rb", "2a", 0, 0, 0], ["Rb", "4g", 0, 0.3344, 0], ["Ce", "2d", 0, 0.5, 0.5], ["Th", "4h", 0, 0.1668, 0.5], ["Se", "4i", 0.2294, 0, 0.7046], ["Se", "8j", 0.2378, 0.3306, 0.7049]]}}, "values": {"formation_energy_eV_per_atom": -1.843, "energy_above_hull_meV_per_atom": 42, "cohesive_energy_eV_per_atom": 4.82, "band_gap_eV": 0.0, "states_at_fermi_level_per_eV_per_atom": 0.74, "unenhanced_sommerfeld_coefficient_mJ_per_K2_per_mol_of_atoms": 1.74, "density_g_per_cm3": 5.79, "volume_Å3_per_atom": 31.87, "magnetic_order": "ferromagnetic", "kind_of_order_is_decided_in_this_method": false, "net_moment_μB_per_formula_unit": 1.84, "formation_energy_with_spin_orbit_eV_per_atom": -1.851, "band_gap_with_spin_orbit_eV": 0.0, "states_at_fermi_level_with_spin_orbit_per_eV_per_atom": 0.73, "dimensions_of_bonding": 3, "is_polar": false, "nearest_neighbours_Å": {"Th–Se": 2.96, "Ce–Se": 3.03, "Rb–Se": 3.37}, "neighbours": {"Rb1": "6 Se (2 at 3.37 and 4 at 3.42 Å) [RbSe₆ octahedron, angles 77 to 103°]", "Rb2": "6 Se (2 at 3.38, 2 at 3.41 and 2 at 3.42 Å) [RbSe₆ octahedron, angles 77 to 103°]", "Ce": "6 Se at 3.03 Å [CeSe₆ octahedron]", "Th": "6 Se at 2.96 Å [ThSe₆ octahedron]", "Se1": "2 Th at 2.96 Å, 1 Ce at 3.03 Å and 3 Rb (1 at 3.37 and 2 at 3.41 Å)", "Se2": "2 Th at 2.96 Å, 1 Ce at 3.03 Å and 3 Rb (1 at 3.38 and 2 at 3.42 Å)"}, "lowest_mixture_of_other_formulas": [{"formula": "RbCeSe2", "space_group": "R-3m", "share_of_atoms": 0.333, "formation_energy_eV_per_atom": -2.017, "structure_is_from": "the Materials Project"}, {"formula": "Rb2ThSe3", "space_group": "C2/m", "share_of_atoms": 0.333, "formation_energy_eV_per_atom": -1.828, "structure_is_from": "Alexandria"}, {"formula": "RbTh2Se3", "space_group": "P6_3/mmc", "share_of_atoms": 0.333, "formation_energy_eV_per_atom": -1.811, "structure_is_by_analogy": true}], "energy_above_that_mixture_meV_per_atom": 42}, "notes_on_the_results": {"notes": ["Through its 6 Se, Ce shares edges with 6 Th. Through its 6 Se, Th shares edges with 3 Ce and 3 Th. That count leaves out Rb.", "The magnetic order is undecided, since the states that were compared may fill their orbitals differently."]}, "run_times": {"relaxation_and_ground_state": ["The learned potential PET-MAD, first guess at the structure, which DFT may not use (12 atoms): 13 s on 4 vCPUs (AMD EPYC).", "Our DFT code, r²SCAN+rVV10 single point (12 atoms, 3×3×3 k-mesh, spin-polarised): 14 min on 4 vCPUs (Intel Xeon).", "Our DFT code, r²SCAN+rVV10 single point, 10 runs (spin-polarised): from 89 s (12 atoms, 135 k-points, light settings) to 26 min (24 atoms, 81 k-points, light settings) on 16 vCPUs, summing to 72 min.", "Our DFT code, r²SCAN+rVV10 single point (24 atoms, 140 k-points, spin-polarised): 93 min on 32 vCPUs (Intel Xeon).", "Our DFT code, r²SCAN+rVV10 relaxation (12 atoms, 100 k-points, spin-polarised, 6 steps): 4.6 min on 16 vCPUs (Intel Xeon).", "Our DFT code, r²SCAN+rVV10 single point, 4 runs: from 9 s (12 atoms, 135 k-points, light settings) to 11 min (24 atoms, 140 k-points, spin-polarised) on 16 vCPUs (Intel Xeon), summing to 19 min.", "Our DFT code, r²SCAN+rVV10 single point with band energies, 2 runs (12 atoms, 240 k-points, bands at 196 k-points, spin-polarised): 5.2 to 22 min each on 16 vCPUs (Intel Xeon).", "Our DFT code, r²SCAN+rVV10 single point with density of states (12 atoms, 48 k-points, 384-point k-mesh for the density of states, spin-polarised): 4.1 min on 16 vCPUs (Intel Xeon).", "Our DFT code, r²SCAN+rVV10+SOC single point with density of states (12 atoms, 48 k-points, 384-point k-mesh for the density of states): 16 min on 16 vCPUs (Intel Xeon).", "Together these used 88 vCPU-hours."]}}